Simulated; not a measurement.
{"formula": "Ga7AlAs8", "space_group": "F-43m", "property": "a dopant's or impurity's charge states, levels and formation energy", "of": {"defect": "B on Ga's site", "site": ["Ga", "4a", 0, 0, 0]}, "series": ["Guests on Ga's site in Ga7AlAs8 (F-43m)", "B on Ga's site in different crystals"], "results": {"r²SCAN": {"method": {"name": "r²SCAN supercell at one k-point, searched from several starting structures in PBEsol, corrected for its size, and set against HSE06's band edges, with the energies of the states that are stable or nearly so from a larger supercell of 128 atoms at four k-points", "program": "VASP 6.6.1 for the supercells and the alignment of the band edges, and our DFT code for the host's permittivities, gap in HSE06 and competing phases, with our own scripts for the search, the relaxations and the size correction", "known_error": "As it's run here, against 16 measured levels of s and p elements on a site (12 in Si or Ge), this method was 0.09 eV off on average, or 7% of the gap (34% at worst), where guessing mid-gap is 31% off. That passed our mark. It gave no value for 2 more. The tests of the method as it's run here weren't blind: the calculation, and our rules for which values count, were refined after results on those cases had been seen, though nothing was fitted to them. Formation energies were checked only for 8 interstitial 3d metals in Si, and were 0.43 eV (16%) from measured ones on average, and mostly too low.", "formation_energies": "They are VASP's, all shifted by under 0.01 eV, which is our DFT code's difference from it on single points at a charge of 0, each with its own elements. That is because VASP's PAW files here are lighter."}, "values": {"host_band_gap_in_HSE06_eV": 1.48, "stable_charges": [0], "transition_levels": [], "formation_energy_with_fermi_level_at_valence_band_top_eV": {"0": 1.07}, "formation_energy_with_fermi_level_in_mid_gap_eV": 1.07, "growth_for_these_energies": {"favours_the_defect": "most", "chemical_potentials_from_elements_at_0_K_eV": {"B": -0.24, "Ga": -0.9}, "in_equilibrium_with": ["elemental As", "solid B₆As from the Materials Project", "solid GaAs from the Materials Project"]}}, "bader_charges": {"method": "Bader's partition of r²SCAN's density in our DFT code, on VASP's structures and spins, in units of e. They are usually much smaller than formal charges.", "by_the_cell's_charge": {"0": {"guest": 0.25, "atom_that_it_replaces": 0.77, "nearest_neighbours": [{"element": "As", "count": 4, "mean_charge": -0.61, "in_the_perfect_crystal": -0.77}]}}}, "second_code": {"method": "Our DFT code repeated the stable states in r²SCAN as single points on VASP's structures and spins, with its own PAW files and its own energies of the elements. It then searched each for a lower electronic state, with the spin free and the atoms held. The structures, the band edges, any change in a larger supercell and any hydrogen-like estimate are taken from the first calculation, so those aren't checked.", "formation_energy_from_the_elements_in_mid_gap": {"VASP_eV": 1.73, "dft_eV": 1.73, "difference_as_percent": 0.1}, "search_by_charge": {"0": "It found no state more than 0.05 eV lower."}}}, "HSE06": {"method": {"name": "HSE06 supercell at one k-point, with the atoms relaxed from where r²SCAN left them after a search in PBEsol, and corrected for its size, with r²SCAN's changes of energy in a larger supercell of 128 atoms at four k-points", "program": "Our DFT code, after the semilocal runs in VASP 6.6.1, with our own scripts for the search, the relaxations and the size correction", "known_error": "As it's run here, against 18 measured levels of s and p elements on a site (13 in Si or Ge), this method was 0.08 eV off on average, or 9% of the gap (36% at worst), and mostly too high, where guessing mid-gap is 32% off. That passed our mark. The tests of the method as it's run here weren't blind: the calculation, and our rules for which values count, were refined after results on those cases had been seen, though nothing was fitted to them."}, "values": {"host_band_gap_eV": 1.48, "stable_charges": [0], "transition_levels": []}}, "DD-RSH-CAM": {"method": {"name": "DD-RSH-CAM supercell at one k-point, with the atoms relaxed from where r²SCAN left them after a search in PBEsol, and corrected for its size, with r²SCAN's changes of energy in a larger supercell of 128 atoms at four k-points", "program": "Our DFT code, after the semilocal runs in VASP 6.6.1, with our own scripts for the search, the relaxations and the size correction", "known_error": "As it's run here, against 16 measured levels of s and p elements on a site (13 in Si or Ge), this method was 0.10 eV off on average, or 10% of the gap (42% at worst), and mostly too high, where guessing mid-gap is 31% off. That passed our mark. It gave no value for 2 more. The tests of the method as it's run here weren't blind: the calculation, and our rules for which values count, were refined after results on those cases had been seen, though nothing was fitted to them."}, "values": {"host_band_gap_eV": 1.71, "stable_charges": [0], "transition_levels": []}}}, "agreement": "The functionals r²SCAN, HSE06 and DD-RSH-CAM agree that this defect stays neutral, with no donor or acceptor level. These results aren't independent: the hybrids start from r²SCAN's structures and spins, or from each other's, and try no other charge, and r²SCAN takes HSE06's band edges.", "formation_energy_from_the_elements_in_mid_gap": {"about": "The guest comes from its element at 0 K, and any atom that it replaces returns to its own, so no compound limits their chemical potentials. The Fermi level is in the middle of HSE06's gap, and each method has its own lowest charge there. The elements have r²SCAN's structures and magnetic orders in each method, but for weak moments and moves worth under 0.05 eV, and any change that r²SCAN found in a larger supercell is added in each. Unless it's noted otherwise, the r²SCAN and rev-vdW-DF2 values are VASP's, shifted by our DFT code's difference from it on single points in r²SCAN. The HSE06 value comes from the same code and supercells as its levels, with no dispersion forces. The rev-vdW-DF2 value comes from single points in VASP on r²SCAN's structures and spins, at each charge within 0.5 eV of the lowest in r²SCAN. HSE06's and rev-vdW-DF2's formation energies haven't been checked against measurements.", "r²SCAN": {"program": "VASP, shifted towards our DFT code", "charge": 0, "energy_eV": 1.73}, "HSE06": {"program": "our DFT code", "charge": 0, "energy_eV": 1.7, "by_charge_with_fermi_level_at_valence_band_top_eV": {"0": 1.7}}, "rev-vdW-DF2": {"program": "VASP, shifted towards our DFT code", "charge": 0, "energy_eV": 1.33}, "agreement": {"on_the_sign": "they agree", "spread_eV": 0.4, "spread_as_percent_of_the_mean_size": 25}}, "explaining_quantities": {"about": "These are for the first supercell, and the charges that came out stable, except those whose energy is only an estimate. Each functional relaxes from the last one's structure, and stops once it's predicted to gain under 8 meV more (16 in r²SCAN, after its first step), so distances may be a few hundredths of an Å off its own minimum, or still the last one's. One k-point can split bonds that should be equal, by as much as 6% for a soft centre in a narrow gap, and so a splitting of that size doesn't show a real distortion. A guest's move off its site may be false too. Orbitals are Kohn–Sham ones at the supercell's one k-point, which misses the band edges, and count from that functional's own valence-band top with no correction for the cell's charge, so they aren't transition levels. The nearest atoms needn't all be bonded.", "host_band_edges_on_r²SCAN's_structure_with_the_mean_potentials_aligned": {"r²SCAN": {"valence_band_top_eV": 0.0, "conduction_band_bottom_eV": 1.06}, "HSE06": {"valence_band_top_eV": -0.17, "conduction_band_bottom_eV": 1.31}}, "host_static_permittivity_in_r²SCAN_principal_values": [13.1, 13.1, 13.1], "r²SCAN": {"moments_and_shares": "within VASP's atomic spheres", "nearest_atoms_of_the_replaced_atom_Å": {"As": [2.45, 2.46, 2.46, 2.46]}, "by_charge": {"0": {"no_atom_moved_in_this_functional": true, "nearest_atoms_Å": {"As": [2.16, 2.16, 2.16, 2.17]}, "guest_off_its_site_Å": 0.03, "largest_move_of_a_host_atom_Å": 0.32, "the_cell's_moment_μB": 0, "highest_filled_orbital": {"eV": -0.19, "percent_on_the_guest": 0}, "lowest_empty_orbital": {"eV": 1.46, "percent_on_the_guest": 4}}}}, "HSE06": {"moments_and_shares": "Hirshfeld's and Voronoi's, in our DFT code", "nearest_atoms_of_the_replaced_atom_Å": {"As": [2.45, 2.46, 2.46, 2.46]}, "by_charge": {"0": {"no_atom_moved_in_this_functional": true, "nearest_atoms_Å": {"As": [2.16, 2.16, 2.16, 2.17]}, "guest_off_its_site_Å": 0.03, "largest_move_of_a_host_atom_Å": 0.32, "the_cell's_moment_μB": 0, "highest_filled_orbital": {"eV": -0.22, "percent_on_the_guest": 1}, "lowest_empty_orbital": {"eV": 1.88, "percent_on_the_guest": 4}}}}, "DD-RSH-CAM": {"moments_and_shares": "Hirshfeld's and Voronoi's, in our DFT code", "nearest_atoms_of_the_replaced_atom_Å": {"As": [2.46, 2.46, 2.46, 2.46]}, "by_charge": {"0": {"no_atom_moved_in_this_functional": true, "nearest_atoms_Å": {"As": [2.16, 2.16, 2.16, 2.17]}, "guest_off_its_site_Å": 0.03, "largest_move_of_a_host_atom_Å": 0.32, "the_cell's_moment_μB": 0, "highest_filled_orbital": {"eV": -0.21, "percent_on_the_guest": 1}, "lowest_empty_orbital": {"eV": 1.99, "percent_on_the_guest": 4}}}}}, "structure": {"host": {"relaxed_in": "r²SCAN", "relaxed_by": "our DFT code", "cell": {"a": 11.34}, "sites": [["Ga", "4a", 0, 0, 0], ["Ga", "24g", 0.0002, 0.25, 0.25], ["Al", "4b", 0.5, 0.5, 0.5], ["As", "16e", 0.3751, 0.3751, 0.3751], ["As", "16e", 0.875, 0.875, 0.875]], "starting_structure": "an ordered model of a disordered alloy, made by putting other elements into a structure from the Materials Project or the Crystallography Open Database and relaxing it with the learned potential PET-OMat"}, "defect_in_r²SCAN": {"supercell_vectors_Å": [[0.0, 11.34, 0.0], [-11.34, 0.0, 0.0], [0.0, 0.0, 11.34]], "the_16_nearest_atoms_from_the_guest_by_charge_Å": {"0": [["As", -1.23, -1.23, -1.28], ["As", -1.23, 1.28, 1.23], ["As", 1.28, -1.23, 1.23], ["As", 1.25, 1.25, -1.25], ["Ga", -2.76, -2.76, -0.02], ["Ga", -2.76, 0.02, 2.76], ["Ga", 0.02, -2.76, 2.76], ["Ga", 0.04, -2.76, -2.79], ["Ga", -2.76, 0.04, -2.79], ["Ga", 2.79, -2.76, -0.04], ["Ga", -2.76, 2.79, -0.04], ["Ga", 0.04, 2.79, 2.76], ["Ga", 2.79, 0.04, 2.76], ["Ga", 2.79, 0.01, -2.79], ["Ga", 0.01, 2.79, -2.79], ["Ga", 2.79, 2.79, -0.01]]}}}, "notes": {"on all the methods": ["Charges from +2 to −2 were calculated, in a supercell of 64 atoms whose images lie 11.3 Å apart. There, at one mean-value k-point, away from Γ, VASP relaxed 39 defect structures with PBEsol, and then, with r²SCAN, the best at each charge that the defect held. A relaxation stops, often at its first step in the second functional, once it is predicted to gain under 4 meV more in the first or 8 meV in the second (16 after its first step), and that gain is counted. One that runs out of steps may have up to 50 meV left. The size correction (after Kumagai and Oba) uses a static permittivity of 13.1. Of the structures in PBEsol, 4 began from random distortions on the reported site, at a charge of 0. Where PBEsol left other forms near the best there, the lowest few were relaxed in r²SCAN too. That stage found no clearly lower state that is counted. Each of two sites of Ga had its own search through the charges. The numbers here are for the site Ga1, on which the defect costs least in r²SCAN, to within 0.1 eV, in mid-gap.", "At a charge of 0, it has 4 As at 2.16 Å, where Ga had 4 As at 2.46 Å.", "The levels on the other site are only for information, and are from r²SCAN's energies in the first supercell, counted from HSE06's valence-band top. On Ga2 it costs 0.03 eV more in mid-gap, and has no level in the gap.", "An electron that might trap itself beside it wasn't sought.", "Only the nearest neighbours are listed, so longer bonds may be left out.", "An element's sites are numbered in the order in which the structure lists them.", "Every value leaves out spin–orbit coupling, which in r²SCAN narrows the host's gap by 0.10 eV (10%).", "The host was relaxed with its symmetry kept. On a coarser k-mesh that both codes took, VASP's gap with the supercell's PAW files differs from our DFT code's in HSE06 by −0.015 eV (−1.0%), and in DD-RSH-CAM by −0.066 eV (−3.8%). The conduction-band bottom is set by our DFT code's gap, so depths below it from VASP's cells would change by as much against VASP's own.", "DD-RSH-CAM's share of exact exchange comes from the electronic permittivity in r²SCAN, and wasn't made self-consistent. Fitted to the screening in the random-phase approximation on r²SCAN's bands, its inverse range is 1.20 Å⁻¹.", "The search can still miss a lower structure. In 91 settled defects of a random sample, twelve further random starting structures at each charge that they held lowered the least energy at some Fermi level by over 0.1 eV in 11, in r²SCAN's first supercell. The median of those falls was 0.4 eV (17% of the gap), and the largest 1.9 eV. Counting unstable charges too, 27 of 424 states fell by over 0.1 eV. This record's values include no such further random structures.", "To scale any error here, 0.1 eV is 6.7% of this crystal's gap in HSE06. The tests and other runs of ours that the methods' notes cite mostly used earlier builds of the programs."], "on r²SCAN": ["Aligned by the mean electrostatic potential, HSE06's valence-band top lies 0.17 eV below r²SCAN's, and its conduction-band bottom 0.25 eV above r²SCAN's, whose gap is 1.06 eV with the supercell's settings. Unless it is said below, a deep level stays put while those edges move, so its depth changes by that edge's shift.", "With r²SCAN, VASP also relaxed the states that are stable or nearly so in a larger supercell, of 128 atoms whose images lie 16.0 Å apart, and corrected them likewise. That changed their energies by −0.01 eV at 0. In that cell they and the perfect crystal were last relaxed with four k-points in place of one, which by itself changed their energies by up to 0.01 eV. The results include those changes, while the structures are the first cell's. Any other charge takes the change of the nearest one that was repeated. Counting from the valence-band top, the first cell alone gave no level in the gap.", "The defect is neutral at every Fermi level, with no level in the gap.", "These energies put the crystal 2 meV per atom above its competing phases of other formulas, which is within the functional's error, so it is taken as level with them, which narrows the chemical potentials' range or fixes them.", "The chemical potentials rest on energies at 0 K in r²SCAN, by our DFT code, of the elements, the host and any competing phases, each relaxed within its symmetry and searched for lower magnetic states in small cells. Those phases were picked from lists of known and predicted crystals by earlier calculations and learned potentials' estimates, so one may have been missed. Unmeasured cells that seem to be only the host with a little of the guest weren't counted."], "on HSE06": ["Our DFT code then relaxed the perfect cell and one of the defect's structures in HSE06, on the same lattice. The perfect cell's atoms hardly moved. The valence-band top and the gap of 1.48 eV are HSE06's by our DFT code for the crystal's own cell, whose atoms were relaxed likewise, but on a k-mesh and with its symmetry kept. That hardly changed the gap.", "At each structure's end our DFT code searched for a lower electronic state, with the net spin free. The atoms were held in that search, so it can miss a state that is lower only once they have moved. For the states that count it found none more than 0.03 eV lower.", "With r²SCAN, VASP also relaxed the states that are stable or nearly so in a larger supercell, of 128 atoms whose images lie 16.0 Å apart, and corrected them likewise. That changed their energies by −0.01 eV at 0. In that cell they and the perfect crystal were last relaxed with four k-points in place of one, which by itself changed their energies by up to 0.01 eV. HSE06 wasn't run in that cell, and its energies at those charges are given the same changes. Any other charge takes the change of the nearest one that was repeated.", "The defect is neutral at every Fermi level, with no level found in the gap. No positive state was found to be stable in the gap. No negative state was found to be stable in the gap.", "Counting from the valence-band top, the study from r²SCAN's energies, in the same gap, has no level in the gap.", "The defect's own relaxation in HSE06 gained 0.00 eV at 0."], "on DD-RSH-CAM": ["Our DFT code then relaxed the perfect cell and one of the defect's structures in DD-RSH-CAM, on the same lattice. The perfect cell's atoms moved by up to 0.01 Å, which gained 0.00 eV, and the defect's structures were given the same moves beforehand. The valence-band top and the gap of 1.71 eV are DD-RSH-CAM's by our DFT code for the crystal's own cell, whose atoms were relaxed likewise, but on a k-mesh and with its symmetry kept. That hardly changed the gap. DD-RSH-CAM's share of exact exchange falls from 100% at short range to 9% at long range, which is the inverse of the crystal's electronic permittivity, and is half way between at 0.4 Å.", "At each structure's end our DFT code searched for a lower electronic state, with the net spin free. The atoms were held in that search, so it can miss a state that is lower only once they have moved. For the states that count it found none more than 0.03 eV lower.", "With r²SCAN, VASP also relaxed the states that are stable or nearly so in a larger supercell, of 128 atoms whose images lie 16.0 Å apart, and corrected them likewise. That changed their energies by −0.01 eV at 0. In that cell they and the perfect crystal were last relaxed with four k-points in place of one, which by itself changed their energies by up to 0.01 eV. DD-RSH-CAM wasn't run in that cell, and its energies at those charges are given the same changes. Any other charge takes the change of the nearest one that was repeated.", "The defect is neutral at every Fermi level, with no level found in the gap. No positive state was found to be stable in the gap. No negative state was found to be stable in the gap.", "Counting from the valence-band top, the study from r²SCAN's energies, in HSE06's gap of 1.5 eV, has no level in the gap.", "The defect's own relaxation in DD-RSH-CAM gained 0.00 eV at 0."]}, "run_times": ["HSE06 single point, with a search for lower states, in our DFT code (64 atoms): 850 s on 8 vCPUs (Intel Xeon).", "HSE06 relaxation, with a search for lower states, in our DFT code, 2 runs (64 atoms): 120 to 450 s each on 8 vCPUs (Intel Xeon).", "HSE06 band edges of the host in our DFT code, 2 runs (16 atoms): 17 to 40 s each on 16 vCPUs (AMD EPYC, Intel Xeon).", "HSE06 relaxation of the host's own cell in our DFT code (16 atoms): 37 s on 16 vCPUs (Intel Xeon).", "DD-RSH-CAM single point, with a search for lower states, in our DFT code (64 atoms): 382 s on 8 vCPUs (AMD EPYC).", "DD-RSH-CAM relaxation, with a search for lower states, in our DFT code, 2 runs (64 atoms): 294 to 570 s each on 8 vCPUs (AMD EPYC, Intel Xeon).", "DD-RSH-CAM band edges of the host in our DFT code (16 atoms): 20 s on 16 vCPUs (AMD EPYC).", "DD-RSH-CAM relaxation of the host's own cell in our DFT code (16 atoms): 61 s on 8 vCPUs (AMD EPYC).", "DD-RSH-CAM band edges of the host in our DFT code (16 atoms): 48 s on 8 vCPUs (AMD EPYC).", "HSE06 single point of a reference in our DFT code, 2 runs (4 to 12 atoms): 18 to 23 s each on 8 vCPUs (AMD EPYC).", "r²SCAN single point, with a search for lower states, in our DFT code, 2 runs (64 atoms): 100 to 105 s each on 8 vCPUs (Intel Xeon).", "r²SCAN single point of a reference in our DFT code, 2 runs (4 to 12 atoms): 3 to 4 s each on 8 vCPUs (AMD EPYC)."]}